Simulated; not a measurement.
{"formula": "CsTbS2", "space_group": "P6_3/mmc", "property": "Seebeck coefficient against doping and temperature", "of": {"carriers": "holes"}, "method": {"name": "Boltzmann equation at a constant relaxation time, on r²SCAN's bands with spin–orbit coupling and without rVV10", "program": "VASP 6.6.1 and BoltzTraP2 26.3.1", "known_error": "In our only tests with gaps over 1 eV in r²SCAN, on three oxides and TiCoSb, whose gaps reach 2.2 eV, it fell short of all 14 measured coefficients, typically by a third. Our checks add no k-points between the lines that a note describes, so a value can occasionally be off by several times what they show, above all where many bands cross near an edge, as in a supercell."}, "notes": ["The bands are VASP's, with its own PAW files, since our DFT code can't give spin–orbit coupling with the PAW files that we made to hold 4f in the core. So their gap without the coupling can differ from the ground state's.", "Each mass is that of one parabolic band with as many holes and the same conductivity or Seebeck coefficient.", "The values without an axis are for grains of all orientations side by side.", "While one sign of carrier conducts, the coefficient depends on how the relaxation time changes with energy, and not on its length. The second set of values has scattering in proportion to the density of states, which in doped crystals missed measurements by more, nearly always falling short, and sometimes had the wrong sign.", "Doping only moves the Fermi level in the static crystal's bands, which is crude at 10²¹ per cm³. Phonon drag and polarons are left out, and whether the crystal can be so doped or so heated isn't calculated.", "The remaining notes are on the crystal's structure and ground state.", "Tb is calculated as trivalent, with its 4f electrons held in the core, so their moment and levels are left out. Its PAW file is pslibrary's, regenerated with an added f projector that was set by agreement with VASP.", "The gap in r²SCAN+rVV10 is usually too narrow, but the 4f levels that are left out, above all Pr's and Tb's, can really lie inside a wide gap, and make the real one narrower still."], "caution": "Some of these results are doubtful; see the notes after them.", "structure": {"cell": {"a": 4.072, "c": 16.019}, "sites": [["Cs", "2c", "1/3", "2/3", 0.25], ["Tb", "2a", 0, 0, 0], ["S", "4f", "1/3", "2/3", 0.5921]], "relaxed_in": "r²SCAN+rVV10", "starting_structure": "a calculated one from the Materials Project"}, "values": {"net_doping_per_cm3": [1e+18, 1e+19, 1e+20, 1e+21], "seebeck_coefficient_microvolt_per_K": {"300 K": [579, 382, 193, 68], "600 K": [684, 487, 293, 132], "900 K": [754, 556, 360, 184]}, "seebeck_coefficient_with_scattering_by_density_of_states_microvolt_per_K": {"300 K": [530, 333, 142, 18], "600 K": [616, 418, 223, 62], "900 K": [677, 479, 283, 110]}, "seebeck_coefficient_by_axis_microvolt_per_K": {"a": {"300 K": [576, 378, 189, 66], "600 K": [681, 483, 290, 130], "900 K": [752, 554, 358, 184]}, "c": {"300 K": [678, 480, 276, null], "600 K": [null, null, null, null], "900 K": [null, null, null, null]}}, "conductivity_over_relaxation_time_1e18_per_ohm_m_s": {"300 K": [0.022, 0.22, 2.0, 14], "600 K": [0.016, 0.16, 1.6, 12], "900 K": [0.013, 0.13, 1.3, 11]}, "conductivity_over_relaxation_time_by_axis_1e18_per_ohm_m_s": {"a": {"300 K": [0.032, 0.31, 2.9, 19], "600 K": [0.023, 0.23, 2.2, 17], "900 K": [0.018, 0.18, 1.8, 15]}, "c": {"300 K": [0.0024, 0.025, 0.29, null], "600 K": [null, null, null, null], "900 K": [null, null, null, null]}}, "fermi_level_below_the_valence_band_top_eV": {"300 K": [-0.11, -0.05, 0.01, 0.14], "600 K": [-0.29, -0.17, -0.05, 0.11], "900 K": [-0.5, -0.32, -0.13, 0.07]}, "conductivity_mass_in_electron_masses": {"300 K": [1.3, 1.3, 1.4, 2.0], "600 K": [1.7, 1.7, 1.8, 2.3], "900 K": [2.2, 2.2, 2.2, 2.5]}, "seebeck_mass_in_electron_masses": {"300 K": [1.9, 1.9, 2.0, 2.3], "600 K": [2.2, 2.2, 2.2, 2.5], "900 K": [2.5, 2.5, 2.5, 2.8]}, "highest_power_factor_over_relaxation_time_1e10_W_per_m_K2_s": {"300 K": 8.0, "600 K": 22, "900 K": 38}, "doping_at_that_power_factor_per_cm3": {"300 K": 2e+20, "600 K": 1e+21, "900 K": 1e+21}, "seebeck_coefficient_at_that_power_factor_microvolt_per_K": {"300 K": 150, "600 K": 134, "900 K": 184}, "gap_of_these_bands_eV": 2.49}, "ground_state": {"method": "r²SCAN+rVV10", "program": "our DFT code", "energy_above_hull_meV_per_atom": 0, "magnetic_order_without_4f_moments": "none"}, "notes_on_the_results": {"notes": ["The bands have a gap of 2.49 eV, against a gap of 2.55 eV without spin–orbit coupling. The 4f electrons of Tb are held in the core. That leaves out their moments, which would scatter the carriers, and their levels, which may lie in the gap and trap them.", "The sums count the calculated bands' states within 1.2 eV of the band edges, with BoltzTraP2's limit on the Fermi function's argument (fd._FD_XMAX) set to 60. For the second set, our script finds the mean squared velocity at each energy in bins of 0.005 meV, on up to eight randomly shifted k-meshes.", "BoltzTraP2 interpolated the bands from 170 k-points that symmetry leaves distinct, and misses further points near the edges by about 4 meV. The crystal's lattice planes lie up to 16.0 Å apart, so each k-point near a band edge was put on a line of 12 across the zone, at right angles to those planes. As a check, the sums were repeated with lines of half as many, and with a Fourier series that is smoother from one line to the next, each time with other random shifts. That changes the given tables of Seebeck coefficients and conductivities by 5% or less, with a coefficient's size taken as at least 86 μV/K and at most 500. Any that it changes by over 5%, or doesn't give, is null, as is an axis's coefficient wherever its conductivity is. So is any mass or power factor that rests on one, or itself changes by over 10%, or whose best doping isn't settled.", "The highest power factor is sought among the dopings of 10¹⁷ to 10²¹ per cm³ that give the coefficient the carriers' own sign, and leave the Fermi level within 0.5 eV of the gap. At 900 K it is still rising at one of those limits."]}, "run_times": {"this_property": ["VASP, r²SCAN single point, 2 runs (8 atoms): 63 s (50 k-points, light settings) and 89 s (128 k-points) on 4 vCPUs (Intel Xeon).", "VASP, r²SCAN single point with band energies (8 atoms, 72 k-points, bands at 54 k-points): 2.6 min on 4 vCPUs (Intel Xeon).", "VASP, r²SCAN+SOC single point with band energies, 4 runs (8 atoms, 72 k-points): from 5.4 min (bands at 12 k-points) to 11 min (bands at 71 k-points) on 16 vCPUs (AMD EPYC), summing to 32 min.", "BoltzTraP2, band interpolation and Boltzmann transport, 3 runs (8 atoms, 8 bands): from 12 s (170 irreducible k-points) to 18 s (119 irreducible k-points) on 4 vCPUs (AMD EPYC), summing to 47 s.", "Together these used 8.9 vCPU-hours."]}}